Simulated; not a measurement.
{"formula": "Au5Zn4", "space_group": "P6_3/mcm", "property": "Mössbauer parameters", "of": {"nucleus": "197Au"}, "method": {"name": "r²SCAN", "program": "dft", "known_error": "Those of linear gold(I) were 11 to 38% too small, and those of square-planar gold(III) up to 1.9 mm/s off, most of all where the measured one is near zero."}, "notes": ["Spin–orbit coupling is left out, which can move the gradients at and beside Au. In our tests it moved some heavy elements' by next to nothing, and Bi's in Bi₂Se₃ by over half.", "The line was fitted to shifts from −1.47 to +2.45 mm/s, so one outside that range may be further off."], "structure": {"cell": {"a": 7.772, "c": 5.519}, "sites": [["Au", "4d", "1/3", "2/3", 0], ["Au", "6g", 0.2963, 0, 0.25], ["Zn", "2b", 0, 0, 0], ["Zn", "6g", 0.6344, 0, 0.25]], "relaxed_in": "r²SCAN", "starting_structure": "a calculated one from the Alexandria database"}, "values": {"sites": {"Au1": {"isomer_shift_mm_per_s": null, "quadrupole_splitting_mm_per_s": -1.67, "Vzz_1e21_V_per_m2": -15.7, "asymmetry": 0, "Vzz_axis": "along c (towards a neighbouring Au)"}, "Au2": {"isomer_shift_mm_per_s": null, "quadrupole_splitting_mm_per_s": 0.78, "Vzz_1e21_V_per_m2": 7.3, "asymmetry": 0.22, "Vzz_axis": "along c (towards a neighbouring Zn)"}}}, "ground_state": {"method": "r²SCAN", "program": "dft", "energy_above_hull_meV_per_atom": 25, "magnetic_order": "none"}, "notes_on_the_results": {"notes": ["The parameters are for atoms at rest. Velocities are for the γ ray of 77.3 keV. The splitting has the sign of eQVzz, for the ground level's tabulated quadrupole moment Q of +547 mb (Stone, IAEA, INDC(NDS)-0833, 2021). A site's number counts its element's sites in the structure's order.", "At Au1 the isomer shift comes out as −0.03 mm/s.", "At Au2 the isomer shift comes out as +2.61 mm/s.", "By Löwdin's projections in the DFT code, Au1's d orbitals hold 9.79 electrons, and dxy + dx²−y² − (dxz + dyz)/2 − dz² is +0.03, with z along the axis of Vzz; Au2's d orbitals hold 9.79 electrons, and dxy + dx²−y² − (dxz + dyz)/2 − dz² is −0.02, with z along the axis of Vzz. These counts move charge from anions to cations, so they compare only between sites with like neighbours, and to about 0.03 electron. A positive imbalance makes Vzz more positive, but uneven p orbitals, which aren't counted, often outweigh it.", "The isomer shift is against a source in Pt, from the density at the nucleus by a straight line that is fitted to the measured shifts of 12 sites. It misses those by nearly a fifth of their range, so the shift isn't given as a value."]}, "run_times": {"this_property": ["r²SCAN single point with electric field gradients (18 atoms, 768 k-points): 1.7 min on 4 vCPUs (Intel Xeon).", "r²SCAN single point with electric field gradients on a coarser k-mesh as a check (18 atoms, 441 k-points): 51 s on 4 vCPUs (Intel Xeon).", "r²SCAN single point (18 atoms, 441 k-points): 19 s on 16 vCPUs (Intel Xeon).", "Together these used 15 vCPU-minutes."]}}